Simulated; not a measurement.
{"formula": "Ag2SiS3", "space_group": "P2_1/c", "property": "barrier to an ion's migration", "of": {"ion": "Ag", "charge": 1, "mechanism": "vacancy", "path": "the easiest"}, "method": {"name": "HSE06 in a supercell, on paths from nudged elastic bands in the learned potential PET-MAD", "program": "The DFT code, with UPET 0.3.1 and ASE 3.30 for the paths", "known_error": "In our tests on 21 barriers of charged defects in insulators, nearly all of them vacancies, HSE06 missed the measured one by 0.16 eV on average and was too low in 17, where r²SCAN missed by 0.13 eV."}, "notes": ["The barrier is the least energy, above the lowest form of one isolated vacancy, at which the hops that were found join into an endless path. The energy to make the vacancy, its binding to other defects, and zero-point motion are left out.", "The supercell has 48 atoms and repeats every 9.4 Å, with the crystal's lattice held. The vacancy is made by removing Ag⁺, against a uniform background charge, so no polaron goes with it. The lattice is r²SCAN's, and HSE06's own could give another barrier. The potential has no notion of charge, so its own energies may be those of another charge.", "The potential's own figures, the hops' lengths and the size corrections come from structures that the learned potential PET-MAD relaxed and DFT didn't. The potential was trained on r²SCAN, and has no notion of charge.", "Each energy has its own size correction, for the strain between the defect and its periodic copies, which the potential finds in a cell of 288 atoms.", "HSE06 samples the supercell's whole zone with one special k-point.", "An element's sites are numbered in the order in which the structure lists them.", "The search follows a limited number of forms and hops, and can miss a lower path.", "Fixed settings of the search for hops, unless a run says otherwise: BFGS relaxes the defect's forms to 0.015 eV/Å or for 150 steps, whichever comes first. Each hop is first relaxed halfway along, in up to 5 of the roomiest ways past the atoms in between. Only hops that may bear on a barrier, and a few more, get a band, by one of those ways. Another way gets one only if its middle lies below that band's top, so a lower way can be missed. A band starts with 5 to 9 images between its ends, and has springs of 1 eV/Å² and the improved tangent. FIRE moves it to 0.3 eV/Å or for 25 steps, and then, with its top image climbing and looser limits for the others, to 0.04 eV/Å or for 80 steps. A band that passes a resting place is split there. A top image that hasn't settled is then moved on its own, by BFGS. A hop is given up if its ends relax to other places, if over 0.12 eV/Å is left on its top image, or if an atom jumps over 2.2 Å between images. In a larger cell BFGS relaxes each form and saddle to 0.01 eV/Å or for 110 steps, with a saddle kept from moving along its band. Any band still running 120 minutes into the search is stopped, and so is any relaxation at 180 minutes.", "Fixed settings of DFT's correction of a hop: it takes up to 10 quasi-Newton steps, which start from the potential's force constants and move no atom over 0.2 Å. They end once the next is predicted to change the energy by under 0.02 eV, or 0.06 after the last that is allowed, and that change is added. A saddle whose first forces reach 0.15 eV/Å (rms) is also tested by a step off it, if any step is left. HSE06 takes its own such steps after the semilocal functional's, from that one's geometry and force constants wherever it has settled the cell.", "The remaining notes are on the crystal's structure and ground state.", "r²SCAN puts Cu's and Ag's filled d levels too high, so such a compound's gap is typically 0.6 to 1.1 eV too narrow, and can close."], "caution": "The crystal's structure or ground state is in some doubt; see the notes after the results.", "structure": {"cell": {"a": 6.64, "b": 6.655, "c": 13.234, "beta": 118.14}, "sites": [["Ag", "4e", 0.0109, 0.1094, 0.3932], ["Ag", "4e", 0.2572, 0.5299, 0.7519], ["Si", "4e", 0.3441, 0.6547, 0.4992], ["S", "4e", 0.0582, 0.7493, 0.3481], ["S", "4e", 0.3483, 0.1704, 0.0204], ["S", "4e", 0.3896, 0.7024, 0.1494]], "relaxed_in": "r²SCAN", "starting_structure": "a calculated one from the Materials Project"}, "values": {"barrier_eV": 0.17, "hops_calculated_in_DFT": [{"between": "the split form on Ag1/Ag1 and Ag2", "atoms_move_by_Å": [3.06, 1.55], "saddle_above_the_lowest_form_eV": 0.16}, {"between": "the split form on Ag1/Ag1 and Ag2", "atoms_move_by_Å": [3.15, 1.55], "saddle_above_the_lowest_form_eV": 0.17}], "energy_above_the_lowest_form_eV": {"the split form on Ag1/Ag1": 0.0, "Ag2": 0.09}, "neighbours_of_the_ion_that_moves_farthest": {"at_the_limiting_saddle": "3 S at 2.49 to 2.62 Å, 1 more S at 3.00 Å and 3 Si at 3.52 to 4.06 Å", "nearest_other_atom_there": "Ag at 3.23 Å", "nearest_S_there_had_they_not_moved": "2.34 to 2.69 Å", "nearest_S_when_it_is_on_its_lattice_site": "4 at 2.59 to 2.67 Å"}, "size_correction_in_the_barrier_eV": -0.01, "by_the_learned_potential_alone": {"barrier_eV": 0.2, "energies_along_the_limiting_hop_without_size_correction_eV": [0.0, 0.11, 0.2, 0.21, 0.2, 0.19, 0.15], "limiting_hop_bows_by_Å": 0.3}}, "ground_state": {"method": "r²SCAN", "program": "dft", "energy_above_hull_meV_per_atom": 3, "magnetic_order": "none"}, "notes_on_the_results": {"notes": ["As the potential relaxes it, without DFT, the vacancy is split, with one Ag between two empty sites, Ag1 and Ag1, that lie 3.24 Å apart (that Ag has 4 S at 2.59 to 2.71 Å, 2 more S at 3.07 Å and 2 Si at 3.24 Å). It is 0.11 eV higher at Ag2. A plain vacancy at Ag1 isn't stable.", "For comparison, r²SCAN by the DFT code puts the limiting saddle 0.16 eV above the same form of the vacancy, with the same correction for the cell's size, where HSE06 has 0.17.", "On the vacancy as r²SCAN had relaxed it, HSE06 found forces of 0.12 eV/Å (rms), and took 1 step, which moved atoms by up to 0.08 Å. On the saddle as r²SCAN had relaxed it, HSE06 found forces of 0.12 eV/Å (rms), and took 1 step, which moved atoms by up to 0.08 Å.", "Of 18 candidate hops, the potential has a finished band for 8. With no correction for the cell's size, it has the limiting hop's top at 0.21 eV. The lowest hops that this calculation left to the potential are one from the split form on Ag1/Ag1 to Ag2, in which 2 atoms move together, by 4.54 and 1.55 Å, with its top at 0.28 eV; one from the split form on Ag1/Ag1 to Ag2, in which 2 atoms move together, by 4.66 and 1.55 Å, at 0.30 eV; one from Ag2 to Ag2, in which 2 atoms move together, by 4.54 and 3.06 Å, at 0.36 eV. Those with no finished band include one from Ag2 to Ag2, in which 2 atoms move, by 4.94 and 3.15 Å, whose roughly relaxed middle lies at 0.32 eV.", "HSE06's barrier was sought only for the easiest path. In the semilocal functional, the easiest path takes 0.16 eV, and joining hops into one network in all three directions takes 0.16 eV, by a calculation that rests partly on structures which only the potential relaxed.", "In the supercell the potential has 0.21 eV for the saddle that limits its own easiest path, and on the same structures, with no atom moved, a second potential, PET-OMat, has 0.20 eV.", "The remaining notes are on the crystal's structure and ground state.", "Learned potentials relaxed some other structures of this formula and put them higher, and DFT didn't calculate them, so one may still be lower."]}, "run_times": {"this_property": ["HSE06 single point, 9 runs: from 32 s to 39 s (both of those: 47 atoms, 1 k-point, charged cell) on 16 vCPUs (AMD EPYC), summing to 5.4 min.", "r²SCAN single point, 9 runs: from 11 s (24 atoms, 12 k-points) to 35 s (47 atoms, 1 k-point, charged cell) on 4 vCPUs, summing to 2.7 min.", "The learned potential PET-MAD, relaxations and nudged elastic bands for a vacancy's hops, then single points of the smaller cell in PET-OMat (47 atoms, at least 8 paths, minima and saddles relaxed again with 287 atoms): 12 min on 16 vCPUs (AMD EPYC).", "The learned potential PET-MAD, finite-difference Hessian to precondition DFT's steps, 4 runs (47 atoms): 40 to 42 s each on 4 vCPUs (AMD EPYC), summing to 2.7 min.", "Together these used 5.1 vCPU-hours."]}}